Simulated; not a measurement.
{"formula": "Bi3SbTe6", "space_group": "R-3m", "property": "spin–orbit splittings at the band edges", "method": {"name": "r²SCAN with spin–orbit coupling", "program": "dft", "known_error": "In our tests on 11 semiconductors with no atom heavier than tellurium, r²SCAN's split-off energies were typically 5% under the measured ones (in Carrier and Wei, arXiv:cond-mat/0403409), while its gaps are usually too narrow, and its spin splittings have had only one test against measurement (Sakano et al., arXiv:1205.3005)."}, "notes": ["The bands, and so the gap, were made self-consistent with spin–orbit coupling, with no atom moved.", "The crystal has an inversion, which with time reversal keeps every level twofold, so no band's spins are split.", "The ground state's gap with the coupling is from another run, whose band edges were sought in another way.", "Coordinates of k are in the reciprocal axes of the conventional cell.", "The remaining notes are on the crystal's structure and ground state.", "The ground state's band edges weren't searched for again with spin–orbit coupling, so its gap with that may be too wide. The ground state's two gaps alone don't show whether spin–orbit coupling has inverted the bands.", "Without spin–orbit coupling, the gap in r²SCAN+rVV10 of a compound of Pb, Bi or Po can be far wider than the real one, as it is in PbTe and Bi₂Te₃.", "With spin–orbit coupling a gap in r²SCAN+rVV10 is usually too narrow, unless the bands are inverted, so it needn't be nearer the real one than the gap without."], "caution": "Some of these results are doubtful; see the notes after them.", "values": {"r²SCAN_gap_without_the_coupling_eV": 0.58, "r²SCAN_gap_with_the_coupling_eV": 0.09, "valence_top_at": "near k = (0.16, 0, 1.13)", "conduction_bottom_at": "near k = (0, 0, 0.75)", "valence_spin_splitting_meV": 0, "valence_spin_splitting_coefficient_α_eV_Å": 0, "conduction_spin_splitting_meV": 0, "conduction_spin_splitting_coefficient_α_eV_Å": 0}, "structure": {"cell": {"a": 8.737, "c": 31.327}, "sites": [["Bi", "18h", 0.1659, 0.8341, 0.7316], ["Sb", "6c", 0, 0, 0.3972], ["Te", "3a", 0, 0, 0], ["Te", "6c", 0, 0, 0.2126], ["Te", "9e", 0.5, 0, 0], ["Te", "18h", 0.162, 0.838, 0.5481]], "relaxed_in": "r²SCAN+rVV10", "starting_structure": "an ordered model of a disordered alloy, made by putting other elements into a structure from the Materials Project or the Crystallography Open Database and relaxing it with the learned potential PET-OMat"}, "ground_state": {"method": "r²SCAN+rVV10", "program": "dft", "energy_above_hull_meV_per_atom": 0, "magnetic_order": "none"}, "notes_on_the_results": {"notes": ["In so narrow a gap the coupling may have inverted the bands, which this calculation doesn't check.", "Without the coupling, the conduction edge at Γ has three levels within 267 meV. With it, the second pair of levels there lies 717 meV higher than the first, and the third 747 meV higher. The closest fit to one threefold level has a split-off energy of 690 meV. That doesn't count as a value, since the fit misses one of the levels by 63 meV.", "Without the coupling, the valence edge isn't a threefold level that lies clear of the other bands, so it gets no split-off energy."]}, "run_times": {"this_property": ["r²SCAN single point (20 atoms, 16 k-points): 9 s on 4 vCPUs (AMD EPYC).", "r²SCAN single point (20 atoms, 108 k-points): 12 s on 16 vCPUs (AMD EPYC).", "r²SCAN single point with band energies, 2 runs (20 atoms, 36 k-points): 12 s (bands at 14 k-points) and 15 s (bands at 39 k-points) on 16 vCPUs (AMD EPYC).", "r²SCAN+SOC single point with band energies (20 atoms, 25 k-points, with a search for the band edges over many further k-points): 83 s on 16 vCPUs (AMD EPYC).", "Together these used 33 vCPU-minutes."]}}